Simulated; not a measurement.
{"formula": "Ti3Au2Zn4", "space_group": "C2/m", "property": "relaxed structure and formation energy", "method": {"name": "r²SCAN", "program": "our DFT code", "known_error": "On alloys and other crystals with few anions or none in our tests, it missed measured formation enthalpies by 0.05 eV per atom and volumes by 1.5% on average. Its competing phases and elements may have used any of our builds. Put on one zero, their energies agreed within 0.13 meV per atom in nine of ten, but about one magnetic run in fifty ended in another state."}, "notes": ["A learned potential took the relaxation's first steps, and DFT finished it. No distortion of lower symmetry was looked for, except any that an order of spins or orbitals brings, so the crystal may be unstable against one.", "The values with spin–orbit coupling rest on a further run, with no atom moved and the spins started along c. All the others leave it out. In our tests on six compounds, our DFT code and VASP differed by 0.01 eV per atom on average in the coupling's effect on the formation energy.", "The hull is built from a list of measured and predicted phases of these elements, in the same method. Most of those were relaxed by a learned potential and then loosely by DFT, which in a few left the potential's cell as it was.", "In our tests the cohesive energies of 22 transition metals missed by 0.4 eV per atom on average, and a compound carries its elements' errors in proportion.", "The states at the Fermi level are averaged over about 0.1 eV.", "A label such as Ti1 counts that element's sites, in the structure's order.", "The formation energy is relative to ω-Ti (lower in r²SCAN than its usual form), fcc Au and hcp Zn.", "Our list of phases has no other structure of this formula, so none was compared.", "r²SCAN can give a metal moments that are too large, or that the real one lacks, and can choose the wrong order."], "caution": "Some of these results are doubtful; see the notes after them.", "values": {"formation_energy_eV_per_atom": -0.341, "energy_above_hull_meV_per_atom": 23, "cohesive_energy_eV_per_atom": 3.32, "band_gap_eV": 0.0, "states_at_fermi_level_per_eV_per_atom": 0.54, "unenhanced_sommerfeld_coefficient_mJ_per_K2_per_mol_of_atoms": 1.27, "density_g_per_cm3": 9.4, "volume_Å3_per_atom": 15.68, "magnetic_order": "antiferromagnetic", "kind_of_order_is_decided_in_this_method": false, "net_moment_μB_per_formula_unit": 0.0, "formation_energy_with_spin_orbit_eV_per_atom": -0.362, "band_gap_with_spin_orbit_eV": 0.0, "states_at_fermi_level_with_spin_orbit_per_eV_per_atom": 0.54, "dimensions_of_bonding": 3, "is_polar": false, "nearest_neighbours_Å": {"Zn–Zn": 2.44, "Au–Zn": 2.55, "Ti–Zn": 2.82, "Ti–Ti": 2.86}, "neighbours": {"Ti1": "2 Ti at 2.86 Å, 8 Zn (2 at 2.87, 4 at 2.89 and 2 at 2.96 Å) and 4 Au at 2.88 Å", "Ti2": "8 Zn at 2.82 to 2.95 Å, 2 Ti at 2.86 Å and 4 Au (2 at 2.89, 1 at 2.90 and 1 at 2.92 Å)", "Au": "5 Zn at 2.55 to 2.82 Å and 6 Ti at 2.88 to 2.92 Å", "Zn1": "2 Zn at 2.44 and 2.98 Å, 3 Au (2 at 2.55 and 1 at 2.82 Å) and 6 Ti (2 at 2.85, 3 at 2.90 and 1 at 2.96 Å)", "Zn2": "3 Zn (2 at 2.46 and 1 at 2.98 Å), 2 Au at 2.56 and 2.79 Å and 6 Ti at 2.82 to 2.95 Å"}, "shortest_distances_of_other_pairs_Å": {"Au–Au": 3.78}, "lowest_mixture_of_other_formulas": [{"formula": "TiAuZn", "space_group": "P6_3/mmc", "share_of_atoms": 0.667, "formation_energy_eV_per_atom": -0.401, "structure_is_by_analogy": true}, {"formula": "TiZn2", "space_group": "P6_3/mmc", "share_of_atoms": 0.333, "formation_energy_eV_per_atom": -0.29, "structure_is_from": "the Materials Project"}], "energy_above_that_mixture_meV_per_atom": 23}, "structure": {"cell": {"a": 9.452, "b": 4.355, "c": 8.082, "beta": 121.95}, "sites": [["Ti", "2a", 0, 0, 0], ["Ti", "4i", 0.3334, 0, 0.3333], ["Au", "4i", 0.3894, 0, 0.7253], ["Zn", "4i", 0.0598, 0, 0.3986], ["Zn", "4i", 0.2819, 0, 0.9567]], "relaxed_in": "r²SCAN", "before_relaxation": {"source": "a calculated one from the Alexandria database", "space_group": "C2/m", "cell": {"a": 9.501, "b": 4.448, "c": 8.185, "beta": 124.46}, "sites": [["Ti", "2a", 0, 0, 0], ["Ti", "4i", 0.3333, 0, 0.3333], ["Au", "4i", 0.3887, 0, 0.7245], ["Zn", "4i", 0.0545, 0, 0.3929], ["Zn", "4i", 0.2764, 0, 0.9508]]}}, "notes_on_the_results": {"notes": ["The magnetic order is undecided, since the lowest states are too close to rank with confidence."]}, "run_times": {"relaxation_and_ground_state": ["The learned potential PET-MAD, first guess at the structure, which DFT may not use (9 atoms): 13 s on 4 vCPUs (AMD EPYC).", "Our DFT code, r²SCAN single point, 2 runs (9 atoms): 13 s (240 k-points, light settings) and 22 s (60 k-points, spin-polarised) on 4 vCPUs (AMD EPYC).", "Our DFT code, r²SCAN single point, 22 runs (spin-polarised): from 8 s (9 atoms, 240 k-points, light settings) to 83 s (18 atoms, 324 k-points) on 16 vCPUs, summing to 10 min.", "Our DFT code, r²SCAN relaxation, 6 runs (spin-polarised): from 24 s (9 atoms, 288 k-points, 6 steps) to 81 s (18 atoms, 324 k-points, 4 steps) on 16 vCPUs (AMD EPYC), summing to 4.0 min.", "Our DFT code, r²SCAN single point with band energies (18 atoms, 324 k-points, bands at 434 k-points, spin-polarised): 1.9 min on 16 vCPUs (AMD EPYC).", "Our DFT code, r²SCAN single point with density of states (18 atoms, 72 k-points, 576-point k-mesh for the density of states, spin-polarised): 46 s on 16 vCPUs (AMD EPYC).", "Our DFT code, r²SCAN+SOC single point with density of states (18 atoms, 72 k-points, 576-point k-mesh for the density of states): 4.0 min on 16 vCPUs (AMD EPYC).", "Together these used 5.6 vCPU-hours."]}}